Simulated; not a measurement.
{"property": "hyperfine couplings of a paramagnetic defect, as ESR and ENDOR would see them", "host": "4H-SiC", "formula": "SiC", "defect": "an interstitial Ru", "symbol": "Ru_i", "charge": -1, "spin_S": "1/2", "method": "Every coupling is calculated by DFT, and not measured, in the plane-wave PAW program VASP 6.6.1 (a patched build), with the tensors as in Szász, Hornos, Marsman and Gali (Phys. Rev. B 88, 075202). Each is under its method's name: the screened hybrid HSE06; DD-PBE0, an unscreened hybrid with a share of 1/ε∞ = 0.151 of exact exchange (with ε∞ from r²SCAN in our DFT code); the meta-GGA r²SCAN; or the GGA PBEsol. With less exact exchange a trapped carrier tends to spread further. The cell has 160 sites, on r²SCAN's lattice from our DFT code, with the Γ point alone, a cutoff of 400 eV and the PAW files C, Ru_sv_GW and Si_GW. The starting structure and the spin came from an earlier search over sites, shapes and spins, in r²SCAN and HSE06 in our DFT code. HSE06 relaxed it at that spin, aiming at forces under 0.05 eV/Å. Each method was then made self-consistent at that one structure and spin, from HSE06's orbitals. To show the one k-point's error, which is probably smaller in the hybrids, PBEsol was also run on a 2×2×2 Monkhorst–Pack mesh. The contact term includes VASP's perturbative term for the core's polarisation at C and Ru, which VASP finds with a GGA's potential in every method. It leaves out the frozen core's polarisation at Si. The calculation is scalar-relativistic, with no spin–orbit coupling, and so has no g shift and no orbital term. It has no vibrations either. Nuclear spins, moments and abundances are from EasySpin's table, after Stone (IAEA INDC(NDS)-0658 and 0650).", "lab_check": "For transition-metal guests' own nuclei, the method missed its check against 28 measured couplings: HSE06's median error in a coupling's size was 39%, with 8 within 30%. DD-PBE0's was 39%, r²SCAN's 51% and PBEsol's 48%. Even the 16 d³ and d⁵ ions of V to Fe, which have little orbital moment, were all too small in size in HSE06, by 30 to 57%. The 5 d⁷ and d⁸ ions of Co, Ni and Cu, whose orbital term is left out, were all too large, by 15 to 216%. For nuclei other than transition-metal guests' own, the method passed its check against 73 measured couplings of 45 centres: HSE06's median error in a coupling's size was 7%, with 65 within 30%. DD-PBE0's was 7%, r²SCAN's 10% and PBEsol's 19%. HSE06's median error in 16 measured quadrupole couplings' sizes was 8%, and 58 of 71 centres had the point group of their source's model. Signs weren't checked, and many of the measured values were read from abstracts or from others' tables. Another 8 measured centres have no finished calculation.", "known_error": "In tests in HSE06 on a few centres, the largest coupling of the atom with the most spin changed by up to 7% in a cell twice as large (5 centres, in SiC, AlN, Si₃N₄ and HfO₂), by up to 3% with a higher cutoff and finer grids (9 centres), and by under 1% when relaxed further (10). In the first two of those tests, weaker couplings changed by up to 11% and 6%. All of those were at the Γ point. For five more centres in smaller cells of InGaZnO₄, In₂O₃ and ZnO, three of them at a mean-value point, the higher cutoff and finer grids changed none by over 4%. In narrower gaps the spin reaches further, and the errors are larger: for Se⁺ in Si, in PBEsol, 512 sites on a mesh changed the nearest Si's coupling by about 20%, and a weaker one by over a factor of two. Each PAW file was tested on a few small radicals or free ions, against all-electron X2C in PySCF in the same functional, with the coupling's operator by our own code. Each isotope below has VASP's error in a for the worst test with s-like spin, and for the worst with pure p or d spin, whose a comes from polarisation alone, where there was such a test. Those errors are percentages of the all-electron HSE06 value, and a positive one lies on the side away from zero. With p or d spin, much of r²SCAN's and PBEsol's difference from HSE06 in a is this error in the core's treatment, so b and the atoms' spins compare the functionals more fairly. The field gradients weren't tested in that way. Quadrupole couplings of B, Zn, Ga, Ge and In may be somewhat off. Searching 47 defects again, with three times the random moves, found a state that was over 0.1 eV lower at 5 of their 154 stable charges (3%), all in oxides.", "definitions": "Couplings are for H = S·A·I, with the state's whole spin S, and include the sign of the isotope's magnetic moment. The isotropic part a is the contact term. The axial part b is half of the dipolar principal value of largest size, so an axial tensor has a + 2b along its axis and a − b across it. At g = 2, 28.0 MHz splits a line by 1 mT. Vzz is the electric field gradient's principal value of largest size, and η is |Vxx − Vyy|/|Vzz|. In the methods other than HSE06, b and Vzz are from the principal values whose axes lie nearest to HSE06's. An atom's spin is the net spin, in electrons, of all the space that is nearer to it than to any other atom, so a vacancy's is shared among its neighbours. The parts by angular momentum are those within its PAW sphere, which misses much of a diffuse orbital and can take in some of a neighbour's. Places are in Å from the defect's middle. They and the axes are in the Cartesian frame of the primitive cell below. A small v is a vacancy.", "notes": ["Spin lies in the d shell of Ru. Except in high-spin d⁵ and octahedral d³, the missing orbital term can change its couplings by up to a factor of three, or even their sign.", "The quadrupole coupling of Ru may be somewhat off, through its PAW file."], "structure_in_HSE06": {"in_words": "One Ru lies between the sites, with 4 C at 2.00 to 2.17 Å and 6 Si at 2.16 to 2.48 Å. Of the host's other atoms, these have drawn apart: Si–C from 1.89 to 2.56 Å.", "atoms_as_element_x_y_z_spin": ["Ru 0.00 0.00 0.00 0.35", "C -1.85 0.60 0.45 0.30", "C 1.84 0.77 0.55 0.01", "Si 0.29 1.75 1.24 0.03", "C 0.05 -0.23 -2.16 0.04", "C 0.04 -2.11 0.51 0.03", "Si -1.57 0.75 -1.48 0.01", "Si -1.57 -1.15 1.20 0.00", "Si 1.66 0.76 -1.43 0.02", "Si 1.66 -1.09 1.20 0.02", "Si 0.06 -2.02 -1.44 0.01"]}, "spin_on_all_atoms_by_element": {"HSE06": {"C": 0.47, "Ru": 0.35, "Si": 0.17}, "DD-PBE0": {"C": 0.48, "Ru": 0.33, "Si": 0.19}, "r²SCAN": {"C": 0.5, "Ru": 0.32, "Si": 0.18}, "PBEsol": {"C": 0.5, "Ru": 0.27, "Si": 0.23}, "PBEsol on the mesh": {"C": 0.51, "Ru": 0.28, "Si": 0.21}}, "isotopes": {"¹⁰¹Ru": {"I": "5/2", "γ/2π_MHz/T": -2.195, "Q_barn": 0.46, "natural_abundance_percent": 17.06, "tests_on_radicals": {"with pure d spin": {"all_electron_a_in_HSE06_MHz": 149, "VASP's_error_percent": {"HSE06": 1, "r²SCAN": 4, "PBEsol": 0}}}}, "¹³C": {"I": "1/2", "γ/2π_MHz/T": 10.708, "natural_abundance_percent": 1.07, "tests_on_radicals": {"with s-like spin": {"all_electron_a_in_HSE06_MHz": 288, "VASP's_error_percent": {"HSE06": 1, "r²SCAN": 9, "PBEsol": 5}}, "with pure p spin": {"all_electron_a_in_HSE06_MHz": 83.2, "VASP's_error_percent": {"HSE06": 5, "r²SCAN": 40, "PBEsol": 19}}, "VASP's_error_in_b_in_HSE06_percent": 3}}, "²⁹Si": {"I": "1/2", "γ/2π_MHz/T": -8.465, "natural_abundance_percent": 4.6832, "tests_on_radicals": {"with s-like spin": {"all_electron_a_in_HSE06_MHz": -416, "VASP's_error_percent": {"HSE06": 1, "r²SCAN": -5, "PBEsol": 2}}, "with pure p spin": {"all_electron_a_in_HSE06_MHz": -145, "VASP's_error_percent": {"HSE06": 3, "r²SCAN": -15, "PBEsol": 8}}, "VASP's_error_in_b_in_HSE06_percent": -1}}}, "about_the_shells": "No symmetry was imposed on the runs. The approximate point group has those of the crystal's operations that keep the nearby atoms within 0.07 Å (0.2 Å in a flexible network, if its bonds match), and the main spins and their couplings within 15%, in HSE06 or on a mesh if one was run. Spins and tensors are averaged over it, since the supercell and its k-point often have less symmetry than the defect. Where they split like nuclei by more than that, the group found is too low. A shell is the nuclei of one element that lie about as far from the defect's middle and whose principal values match within about 5% of the largest, by symmetry or by chance. Its values are their mean, and its place, neighbours and axis are those of one of them. Only the defect's own atoms, those with the most spin and the most strongly coupled are given, and none that lies nearly as close to the defect's image in the next cell. The values are for one frozen structure, whose spin can be gathered on fewer atoms than ESR finds. A real centre that hops or tunnels between like distortions shows their average, and one on another of the host's sites may differ.", "approximate_point_group": "C1", "shells": [{"nucleus": "¹⁰¹Ru", "count": 1, "role": "the defect's own and the one with the most spin in HSE06", "place_Å": "0.00 0.00 0.00", "neighbours": "4 C at 2.00 to 2.17 Å and 6 Si at 2.16 to 2.48 Å", "spin_on_each_atom": {"HSE06": 0.35, "DD-PBE0": 0.325, "r²SCAN": 0.321, "PBEsol": 0.271, "PBEsol on the mesh": 0.278}, "spin_in_its_sphere_in_HSE06": {"s": 0.001, "p": 0.009, "d": 0.322}, "isotropic_a_MHz": {"HSE06": 39.2, "DD-PBE0": 34.7, "r²SCAN": 43.8, "PBEsol": 22.5, "PBEsol on the mesh": 23.4}, "core's_part_of_a_in_HSE06_MHz": 8.89, "axial_b_MHz": {"HSE06": -16.9, "DD-PBE0": -15.9, "r²SCAN": -14.9, "PBEsol": -13.7, "PBEsol on the mesh": -13.7}, "principal_values_in_HSE06_MHz": [70.1, 42.2, 5.4], "quadrupole_coupling_eQVzz/h_MHz": {"HSE06": 105, "DD-PBE0": 101, "r²SCAN": 96.1, "PBEsol": 92.4, "PBEsol on the mesh": 89.8}, "η_in_HSE06": 0.12}, {"nucleus": "¹³C", "count": 1, "place_Å": "-1.85 0.60 0.45", "from_the_nearest_atom_with_the_most_spin_Å": 2.0, "neighbours": "3 Si at 1.76 to 1.95 Å and 1 Ru at 2.00 Å", "spin_on_each_atom": {"HSE06": 0.296, "DD-PBE0": 0.285, "r²SCAN": 0.299, "PBEsol": 0.257, "PBEsol on the mesh": 0.265}, "spin_in_its_sphere_in_HSE06": {"s": 0.01, "p": 0.151}, "isotropic_a_MHz": {"HSE06": 33.3, "DD-PBE0": 30.5, "r²SCAN": 56.0, "PBEsol": 28.5, "PBEsol on the mesh": 26.6}, "core's_part_of_a_in_HSE06_MHz": -31.9, "axial_b_MHz": {"HSE06": 27.6, "DD-PBE0": 26.6, "r²SCAN": 28.8, "PBEsol": 23.1, "PBEsol on the mesh": 24.1}, "principal_values_in_HSE06_MHz": [88.5, 5.78, 5.6], "axis_of_b_in_HSE06": "0.65 0.59 0.48"}, {"nucleus": "²⁹Si", "count": 1, "place_Å": "0.29 1.75 1.24", "from_the_nearest_atom_with_the_most_spin_Å": 2.16, "neighbours": "3 C at 1.85 to 1.96 Å and 1 Ru at 2.16 Å", "spin_on_each_atom": {"HSE06": 0.027, "DD-PBE0": 0.031, "r²SCAN": 0.031, "PBEsol": 0.038, "PBEsol on the mesh": 0.037}, "spin_in_its_sphere_in_HSE06": {"s": 0.004, "p": 0.008}, "isotropic_a_MHz": {"HSE06": -32.4, "DD-PBE0": -34.3, "r²SCAN": -40.1, "PBEsol": -37.9, "PBEsol on the mesh": -31.7}, "axial_b_MHz": {"HSE06": -4.95, "DD-PBE0": -4.93, "r²SCAN": -4.9, "PBEsol": -4.95, "PBEsol on the mesh": -4.89}, "principal_values_in_HSE06_MHz": [-42.3, -29.0, -25.8], "axis_of_b_in_HSE06": "0.83 -0.46 -0.33"}, {"nucleus": "²⁹Si", "count": 1, "place_Å": "3.24 1.64 1.16", "from_the_nearest_atom_with_the_most_spin_Å": 3.81, "neighbours": "4 C at 1.76 to 1.90 Å", "spin_on_each_atom": {"HSE06": 0.008, "DD-PBE0": 0.009, "r²SCAN": 0.009, "PBEsol": 0.009, "PBEsol on the mesh": 0.009}, "spin_in_its_sphere_in_HSE06": {"s": 0.004, "p": 0.005, "d": 0.001}, "isotropic_a_MHz": {"HSE06": -32.5, "DD-PBE0": -32.7, "r²SCAN": -34.5, "PBEsol": -32.4, "PBEsol on the mesh": -29.2}, "axial_b_MHz": {"HSE06": -1.99, "DD-PBE0": -2.04, "r²SCAN": -2.1, "PBEsol": -2.05, "PBEsol on the mesh": -2.13}, "principal_values_in_HSE06_MHz": [-36.5, -30.5, -30.5], "axis_of_b_in_HSE06": "0.80 0.50 0.33"}, {"nucleus": "¹³C", "count": 1, "place_Å": "-4.62 0.71 0.51", "from_the_nearest_atom_with_the_most_spin_Å": 4.7, "neighbours": "4 Si at 1.85 to 1.89 Å", "spin_on_each_atom": {"HSE06": 0.02, "DD-PBE0": 0.021, "r²SCAN": 0.022, "PBEsol": 0.024, "PBEsol on the mesh": 0.023}, "spin_in_its_sphere_in_HSE06": {"s": 0.003, "p": 0.01}, "isotropic_a_MHz": {"HSE06": 22.3, "DD-PBE0": 22.5, "r²SCAN": 24.1, "PBEsol": 23.2, "PBEsol on the mesh": 23.0}, "core's_part_of_a_in_HSE06_MHz": -1.5, "axial_b_MHz": {"HSE06": 1.99, "DD-PBE0": 2.07, "r²SCAN": 2.18, "PBEsol": 2.26, "PBEsol on the mesh": 2.23}, "principal_values_in_HSE06_MHz": [26.3, 20.4, 20.3], "axis_of_b_in_HSE06": "0.96 0.25 0.12"}, {"nucleus": "²⁹Si", "count": 1, "place_Å": "-1.57 0.75 -1.48", "from_the_nearest_atom_with_the_most_spin_Å": 2.28, "neighbours": "4 C at 1.86 to 2.01 Å and 1 Ru at 2.28 Å", "spin_on_each_atom": {"HSE06": 0.007, "DD-PBE0": 0.009, "r²SCAN": 0.006, "PBEsol": 0.012, "PBEsol on the mesh": 0.011}, "spin_in_its_sphere_in_HSE06": {"s": -0.002, "p": -0.004, "d": 0.006}, "isotropic_a_MHz": {"HSE06": 15.1, "DD-PBE0": 13.3, "r²SCAN": 14.2, "PBEsol": 9.13, "PBEsol on the mesh": 8.97}, "axial_b_MHz": {"HSE06": -0.71, "DD-PBE0": -0.63, "r²SCAN": -0.69, "PBEsol": -0.46, "PBEsol on the mesh": -0.43}, "principal_values_in_HSE06_MHz": [16.3, 15.4, 13.7], "axis_of_b_in_HSE06": "-0.56 0.82 0.13"}, {"nucleus": "²⁹Si", "count": 1, "place_Å": "-1.57 -1.15 1.20", "from_the_nearest_atom_with_the_most_spin_Å": 2.29, "neighbours": "4 C at 1.86 to 2.00 Å and 1 Ru at 2.29 Å", "spin_on_each_atom": {"HSE06": 0.004, "DD-PBE0": 0.005, "r²SCAN": 0.003, "PBEsol": 0.008, "PBEsol on the mesh": 0.01}, "spin_in_its_sphere_in_HSE06": {"s": -0.002, "p": -0.005, "d": 0.004}, "isotropic_a_MHz": {"HSE06": 13.8, "DD-PBE0": 12.3, "r²SCAN": 13.0, "PBEsol": 9.02, "PBEsol on the mesh": 9.94}, "axial_b_MHz": {"HSE06": -0.56, "DD-PBE0": -0.51, "r²SCAN": -0.6, "PBEsol": -0.39, "PBEsol on the mesh": -0.29}, "principal_values_in_HSE06_MHz": [14.8, 13.8, 12.6]}, {"nucleus": "¹³C", "count": 1, "place_Å": "0.05 -0.23 -2.16", "from_the_nearest_atom_with_the_most_spin_Å": 2.17, "neighbours": "4 Si at 1.80 to 2.02 Å and 1 Ru at 2.17 Å", "spin_on_each_atom": {"HSE06": 0.041, "DD-PBE0": 0.043, "r²SCAN": 0.043, "PBEsol": 0.048, "PBEsol on the mesh": 0.043}, "spin_in_its_sphere_in_HSE06": {"s": 0.001, "p": 0.019}, "isotropic_a_MHz": {"HSE06": 2.33, "DD-PBE0": 1.87, "r²SCAN": 5.35, "PBEsol": 1.69, "PBEsol on the mesh": 1.17}, "core's_part_of_a_in_HSE06_MHz": -4.12, "axial_b_MHz": {"HSE06": 4.01, "DD-PBE0": 4.14, "r²SCAN": 4.26, "PBEsol": 4.3, "PBEsol on the mesh": 3.78}, "principal_values_in_HSE06_MHz": [10.3, -2.42, -0.94], "axis_of_b_in_HSE06": "0.92 -0.06 0.40"}], "agreement_between_methods": {"about": "Each is against HSE06. The overlap is 1 − Σ|s − s′|/Σ(|s| + |s′|) over all atoms, and is 1 where their spins are the same. The counts and the mean are over the shells above that have a principal value of 5 MHz or more in HSE06, and the mean is of the changes' sizes, in the principal value whose axis lies nearest to that of HSE06's largest.", "DD-PBE0": {"overlap_of_the_atoms'_spins": 0.96, "shells_with_the_same_sign_of_a": "8 of 8", "same_strongest_shell": true, "mean_change_in_the_largest_principal_value_percent": 6}, "r²SCAN": {"overlap_of_the_atoms'_spins": 0.96, "shells_with_the_same_sign_of_a": "8 of 8", "same_strongest_shell": true, "mean_change_in_the_largest_principal_value_percent": 13}, "PBEsol": {"overlap_of_the_atoms'_spins": 0.88, "shells_with_the_same_sign_of_a": "8 of 8", "same_strongest_shell": true, "mean_change_in_the_largest_principal_value_percent": 18}}, "host_crystal": {"space_group": "P6_3mc", "primitive_cell_Å": ["3.0779 0.0000 0.0000", "-1.5390 2.6655 0.0000", "0.0000 0.0000 10.0772"], "supercell_matrix": [[0, 4, 0], [2, -1, -1], [-5, -2, 0]], "nearest_image_Å": 12.3}, "run_times": ["a rough start in PBEsol or PBEsol+U, an HSE06 relaxation, and the couplings in HSE06 and then in the three other methods, and in PBEsol on a mesh, in VASP (161 atoms): 6,129 s on 16 vCPUs (AMD EPYC)."]}